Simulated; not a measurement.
{"formula": "NaCuC2", "space_group": "P4/mmm", "property": "band gap under pressure", "method": {"name": "r²SCAN, from cells of slightly less and more volume with the shape and atoms relaxed, at 0 K", "program": "dft", "known_error": "In our tests of r²SCAN on nine mostly stiff crystals without moments, the gap's dE/d ln V was on average 1.0 eV from the measured one and its dE/dP 7 meV per GPa, though a soft crystal's error per GPa can be many times that."}, "notes": ["The remaining notes are on the crystal's structure and ground state.", "In an intermetallic compound, boride, carbide or silicide of a transition metal, the gap in r²SCAN can be too wide as well as too narrow."], "values": {"gap_slope_with_pressure_meV_per_GPa": -119, "gap_slope_with_log_volume_eV": 3.44, "least_direct_gap_slope_with_log_volume_eV": 2.17, "hydrostatic_bulk_modulus_GPa": 28.8}, "structure": {"cell": {"a": 3.725, "c": 4.913}, "sites": [["Na", "1a", 0, 0, 0], ["Cu", "1d", 0.5, 0.5, 0.5], ["C", "2h", 0.5, 0.5, 0.1266]], "relaxed_in": "r²SCAN", "starting_structure": "a calculated one from the Materials Cloud three-dimensional crystals database, as copied in the data set Massive Atomic Diversity"}, "ground_state": {"method": "r²SCAN", "program": "dft", "energy_above_hull_meV_per_atom": 283, "band_gap_eV": 1.05, "magnetic_order": "none"}, "notes_on_the_results": {"notes": ["With 2% less and more volume (steps of 0.02 in ln V), and the shape and atoms relaxed, the pressure changes by +0.60 and −0.55 GPa, which is a bulk modulus of 28.8 GPa. Each 1% of volume changes a by 0.47% and c by 0.06%.", "The r²SCAN gap changes by −69 meV when squeezed and by +69 meV when stretched, so dE/d ln V is 3.44 eV and dE/dP is −119.4 meV per GPa.", "The least direct gap changes by −43 meV when squeezed and by +44 meV when stretched, so its dE/d ln V is 2.17 eV and its dE/dP is −75.4 meV per GPa."]}, "run_times": {"this_property": ["r²SCAN relaxation in a fixed cell, 5 runs (4 atoms, 500 k-points): from 8 s (1 step) to 13 s (4 steps) on 4 vCPUs (Intel Xeon), summing to 49 s.", "r²SCAN single point with band energies, 3 runs (4 atoms, bands at 39 k-points): from 6 s to 8 s (both of those: 150 k-points) on 4 vCPUs (Intel Xeon), summing to 21 s.", "Together these used 4.7 vCPU-minutes."]}}